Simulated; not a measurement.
{"material": "amorphous Hf₅₄Ta₄₆ oxide", "family": "amorphous high-κ oxides", "design": {"base": "Ta", "second": "Hf", "second_percent": 54, "third": null, "third_percent": 0, "fourth": null, "fourth_percent": 0, "nitrogen": 0}, "nominal_atomic_percent": {"Hf": 16.72, "O": 69.04, "Ta": 14.24}, "method": "One cell of this glass, which learned potentials quenched from the melt and DFT then relaxed. One cell's values scatter about the glass's. Springs kept the hot anions from pairing. So fast a quench leaves more disorder than a real glass has, and the composition may really crystallise or unmix. VASP then calculated the cells in r²SCAN+rVV10 at one k-point, without spin. A cell counts as relaxed if no force is over 0.15 eV/Å. A learned potential proposes how the ions follow a strain or a field, and directions in which it slides are pinned. That can leave one cell's modulus a fifth too high. The moduli are Voigt's averages, an upper bound. Neighbours are counted within 1.32 times the cation's usual distance to its three nearest anions, and their means are over the cations. The mean bond length averages each kind of bond's median. The formation energy is from the elements' crystals and molecules, whose runs had their own cutoff and k-meshes, with no correction. The electrons' responses are plain r²SCAN's. The spectrum is of independent electrons on a finer mesh, with the empty bands raised by HSE06's shift. Tauc's line is fitted where α is 30,000 to 200,000 per cm, and no gap is given where it ends well below the cells' lowest transitions. The index is at 633 nm, from ε∞ in a finite field, with that spectrum's dispersion.", "check_against_measurements": {"summary": "Against measurements on dense films and bulk glasses of oxides and oxynitrides, this method's mean error, and its root-mean-square error in a change, were: density 1% low and 5% (45 cases); Young's modulus 18% low and 21% (29 cases); index 1% high and 3% (34 cases); dielectric constant κ 3% low and 37% (76 cases); Tauc gap 13% low and 23% (31 cases, and 1 with no value). Over amorphous materials of all sorts, they were 1% high and 2% for 50 bond lengths, and 1% high and 13% for 53 coordination numbers. No formation energy or thermal conductivity was compared.", "properties": {"density": {"bar": "met", "least_change_taken_as_resolved": "12%"}, "Young's modulus": {"bar": "missed, with an error in a change of 21% (23% among films), against a bar of 11% and 64% for predicting no change", "least_change_taken_as_resolved": "26%"}, "refractive index": {"bar": "missed, with an error in a change of 4.1% among films, against a bar of 3.5% and 19% for predicting no change", "least_change_taken_as_resolved": "7%"}, "dielectric constant κ": {"bar": "missed, with an error in a change of 37% (45% among films), against a bar of 15% and 90% for predicting no change", "least_change_taken_as_resolved": "57%"}, "Tauc gap": {"bar": "missed, with an error in a change of 23%, against a bar of 9% and 39% for predicting no change", "least_change_taken_as_resolved": "26%"}, "mean bond length": {"bar": "missed, with an error in a change of 2.7% among films, against a bar of 2% and 22% for predicting no change", "least_change_taken_as_resolved": "4%"}, "mean coordination number": {"bar": "missed, with an error in a change of 13% (15% among films), against a bar of 10% and 69% for predicting no change", "least_change_taken_as_resolved": "17%"}}}, "atoms_in_the_cell": {"Hf": 17, "O": 69, "Ta": 14}, "density_g_per_cm3": 8.906, "youngs_modulus_gpa": 133.522, "mean_coordination": 6.387, "mean_bond_length_angstrom": 2.061, "formation_energy_ev_per_atom": -3.401, "static_dielectric_constant": 20.082, "refractive_index": 2.132, "tauc_gap_ev": 5.013, "bulk_modulus_gpa": 114.742, "shear_modulus_gpa": 51.117, "electronic_dielectric_constant": 4.39, "hse06_gap_between_levels_at_gamma_ev": 4.851, "failures": [], "structure_from_the_learned_potential": {"cubic_cell_side_angstrom": 11.037, "positions_angstrom": {"Hf": [[10.895, 1.661, 0.184], [7.064, 0.007, 1.706], [3.972, 5.399, 2.776], [9.098, 5.082, 9.392], [3.218, 0.961, 0.645], [4.299, 0.922, 7.296], [2.375, 2.606, 3.979], [6.474, 7.37, 1.003], [9.339, 0.736, 7.939], [0.374, 0.271, 5.434], [2.766, 3.169, 9.254], [9.626, 2.948, 4.381], [4.665, 9.129, 9.117], [3.853, 4.648, 6.372], [10.292, 10.651, 2.435], [0.71, 5.543, 4.29], [4.267, 9.18, 1.839]], "O": [[5.63, 2.283, 8.213], [2.23, 8.91, 2.366], [1.09, 2.919, 8.189], [2.506, 6.557, 3.903], [3.729, 4.071, 4.392], [0.394, 7.402, 4.899], [5.251, 1.161, 5.566], [6.673, 2.162, 0.8], [0.849, 0.087, 1.171], [10.156, 4.666, 5.371], [6.312, 9.082, 2.152], [9.0, 7.596, 3.404], [7.82, 2.012, 9.17], [7.824, 2.803, 5.392], [8.563, 6.921, 8.847], [10.642, 8.755, 1.456], [1.835, 1.862, 10.517], [6.967, 10.904, 10.736], [7.8, 5.918, 1.759], [4.331, 2.197, 10.464], [10.446, 1.151, 3.792], [8.726, 9.933, 8.519], [5.819, 4.248, 6.498], [8.286, 8.066, 0.53], [8.905, 8.153, 6.136], [11.022, 5.962, 2.392], [5.063, 0.065, 9.074], [10.318, 1.363, 9.453], [2.59, 0.066, 8.021], [10.85, 5.281, 8.38], [4.831, 9.625, 6.977], [6.645, 7.569, 4.957], [10.413, 2.004, 6.25], [5.624, 4.423, 2.183], [7.116, 4.719, 8.607], [4.244, 6.701, 6.088], [5.748, 7.546, 8.399], [5.117, 8.507, 10.967], [3.065, 9.956, 0.214], [2.114, 1.133, 5.228], [0.006, 3.594, 0.642], [3.983, 4.966, 8.508], [1.927, 9.353, 6.018], [2.406, 4.789, 1.819], [1.559, 7.217, 0.265], [3.922, 8.883, 4.17], [2.818, 1.846, 2.307], [5.775, 5.874, 10.735], [1.635, 4.689, 6.097], [10.178, 6.04, 11.034], [4.705, 7.113, 2.136], [0.644, 3.483, 3.734], [9.279, 0.816, 1.18], [6.391, 9.938, 4.802], [0.446, 9.859, 3.971], [8.739, 10.609, 5.334], [2.903, 8.403, 8.682], [8.243, 4.14, 10.942], [1.999, 4.719, 10.192], [8.464, 9.988, 2.874], [9.096, 3.643, 7.743], [4.89, 0.084, 1.653], [3.413, 2.783, 7.229], [0.159, 8.053, 7.901], [7.145, 1.248, 3.328], [0.775, 9.686, 9.835], [10.942, 10.624, 7.26], [7.527, 1.1, 7.001], [8.653, 3.509, 2.745]], "Ta": [[7.338, 3.875, 1.512], [0.949, 5.23, 0.6], [1.822, 8.458, 4.311], [6.265, 1.444, 10.023], [7.037, 0.716, 5.1], [7.181, 3.1, 7.272], [9.378, 8.306, 7.913], [0.027, 3.957, 7.117], [1.286, 9.02, 0.492], [5.614, 5.785, 8.939], [8.09, 8.853, 4.534], [5.037, 8.345, 5.588], [1.53, 9.525, 8.027], [9.446, 7.036, 1.61]]}}, "structure_relaxed_by_dft": {"cubic_cell_side_angstrom": 10.755, "positions_angstrom": {"Hf": [[10.58, 1.638, 10.72], [7.058, 10.257, 1.432], [3.935, 4.563, 1.966], [8.726, 4.982, 9.267], [3.09, 1.001, 0.84], [3.698, 1.063, 7.146], [3.369, 2.362, 4.223], [6.177, 6.676, 0.978], [8.797, 0.854, 7.551], [0.668, 0.266, 5.641], [3.173, 3.388, 9.381], [8.963, 2.6, 4.802], [4.795, 9.159, 9.207], [3.487, 4.963, 5.842], [10.105, 10.56, 2.631], [0.739, 5.272, 4.074], [4.193, 8.775, 2.032]], "O": [[4.859, 2.589, 8.402], [2.168, 8.455, 2.423], [2.097, 2.835, 7.723], [2.52, 6.312, 4.488], [4.167, 4.264, 3.913], [0.167, 7.158, 4.355], [4.72, 0.886, 4.098], [6.763, 1.889, 0.752], [0.985, 0.275, 1.35], [10.117, 4.259, 5.219], [6.186, 8.587, 2.535], [7.949, 6.629, 2.782], [7.21, 1.787, 8.636], [6.799, 2.711, 4.903], [8.296, 6.759, 8.343], [10.399, 8.531, 1.509], [1.932, 1.856, 10.213], [6.407, 10.381, 10.151], [7.896, 5.474, 0.493], [4.385, 2.484, 0.06], [10.353, 1.324, 3.896], [8.044, 9.748, 8.046], [5.663, 4.83, 6.397], [7.806, 8.123, 0.589], [8.63, 7.913, 5.628], [10.425, 5.715, 2.236], [4.197, 0.388, 9.218], [10.089, 1.31, 8.943], [1.84, 0.15, 7.61], [10.301, 4.307, 8.273], [4.37, 9.83, 6.981], [6.085, 7.093, 4.906], [10.516, 1.945, 6.35], [5.947, 4.473, 1.581], [6.882, 4.476, 8.433], [4.09, 6.812, 6.537], [5.765, 7.869, 7.937], [5.083, 8.257, 0.215], [3.032, 9.695, 0.444], [2.514, 0.939, 5.393], [0.36, 3.566, 0.423], [3.783, 4.987, 8.188], [1.842, 8.819, 6.099], [1.921, 4.948, 2.412], [1.657, 7.062, 0.164], [3.855, 8.696, 4.264], [3.043, 2.434, 2.246], [5.529, 5.99, 9.968], [1.556, 5.337, 6.639], [10.107, 6.133, 10.521], [4.401, 6.558, 2.002], [1.839, 3.617, 4.945], [9.1, 0.461, 0.978], [6.435, 9.522, 5.103], [0.631, 9.758, 4.035], [8.366, 0.685, 5.517], [2.928, 8.449, 8.826], [8.78, 3.254, 10.536], [2.803, 4.694, 0.11], [8.528, 9.336, 3.037], [8.271, 2.921, 6.804], [4.926, 10.691, 1.592], [4.19, 2.879, 6.069], [0.024, 7.71, 7.908], [7.273, 0.718, 3.021], [0.552, 9.589, 9.753], [10.27, 9.988, 6.966], [5.834, 1.106, 6.629], [8.58, 3.309, 2.82]], "Ta": [[7.628, 3.531, 1.279], [0.983, 5.251, 0.747], [1.77, 8.122, 4.336], [5.841, 1.434, 9.851], [6.466, 0.723, 4.719], [6.341, 3.048, 6.908], [9.017, 8.269, 7.438], [0.617, 3.738, 6.851], [1.322, 8.829, 0.534], [5.454, 5.912, 8.101], [7.504, 8.011, 4.079], [4.891, 8.39, 5.827], [1.377, 9.096, 8.02], [9.196, 7.009, 1.276]]}}, "run_times": ["melt and quench on the learned potential PET-MAD-S 1.6, 5 runs (97 to 100 atoms): 3,500 to 10,073 s each on 4 vCPUs (AMD EPYC, Intel Xeon).", "r²SCAN+rVV10 relaxation in VASP, 6 runs (97 to 100 atoms): 638 to 3,005 s each on 16 vCPUs (AMD EPYC, Intel Xeon).", "r²SCAN response to a field in VASP, 4 runs (97 to 100 atoms): 885 to 4,240 s each on 16 vCPUs (AMD EPYC, Intel Xeon).", "r²SCAN+rVV10 force constants in VASP, 4 runs (97 to 100 atoms): 803 to 1,033 s each on 16 vCPUs (AMD EPYC).", "r²SCAN+rVV10 elastic constants in VASP, 6 runs (97 to 100 atoms): 777 to 1,349 s each on 16 vCPUs (AMD EPYC, Intel Xeon).", "HSE06 levels in VASP, 4 runs (97 to 100 atoms): 179 to 329 s each on 16 vCPUs (AMD EPYC, Intel Xeon).", "r²SCAN optical spectrum in VASP, 4 runs (97 to 100 atoms): 544 to 619 s each on 16 vCPUs (Intel Xeon).", "melt and quench on the learned potential PET-MAD-S 1.6 (with VASP's single points, to correct its pressure) (97 atoms): 5,157 s on 4 vCPUs (AMD EPYC)."]}